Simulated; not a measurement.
{"formula": "Ga4AsP3", "space_group": "P-43m", "property": "band gap's change with temperature", "method": {"name": "the non-adiabatic theory of Allen, Heine and Cardona, with r²SCAN's electrons and harmonic phonons from displaced atoms in a supercell, and a learned potential's thermal expansion", "program": "VASP 6.6.1, with our DFT code for the Born charges, the electronic permittivity and the expansion's effect on the gap; UPET 0.3.1 for the learned potentials; phonopy 4.13.0 to test the phonons; and our own scripts for the force constants, the longest polar waves, Fröhlich's estimate and the expansion", "known_error": "In our tests on tetrahedral group IV, III–V and II–VI semiconductors, 12 slopes near 300 K were typically 12% off measurement, mostly too gentle, and 15 zero-point shifts 40% off (most against the values in Miglio et al., arXiv:2011.12765), mostly too large in size, but other crystals may err far more: in LiH the method missed nearly all of the gap's measured fall from 0 to 300 K."}, "notes": ["Each shift, and each change of the cell, is from the static crystal, whose atoms are at rest. A band edge's shift is positive upward in energy. The edges' wave vectors are the ground state's, and a real or warm crystal may order its valleys otherwise. Excitons, spin–orbit coupling and the phonons' anharmonicity are left out.", "The thermal expansion is by the quasi-harmonic approximation to first order, in the learned potential PET-OMAD, on a structure that the potential relaxed and DFT didn't. Its strains are put on the cell that is given, and DFT gives their effect on the gap.", "Such potentials' expansions are typically 10 to 20% off measurement, and sometimes far more.", "The phonons were calculated in one supercell, of 64 atoms and with one wave vector for its electrons, and interpolated to a mesh of 16×16×16, with a correction for longer polar waves.", "The interpolation has the atoms' dipoles but not their quadrupoles, which overstates the piezoelectric coupling to sound, and can steepen the gap's fall by a few hundredths of a meV/K.", "Fröhlich's binding, αħω, is what the field of the polar phonons alone would give a carrier at its band edge, and is only for comparison. Its mass is the square of the mean of √m over directions and over the edge's bands, a polar phonon's energy from the edge.", "The gap at 300 K is the ground state's gap plus the shift, so it has that gap's error.", "The remaining notes are on the crystal's structure and ground state.", "The gap in r²SCAN is typically 20 to 30% too narrow, by our tests."], "values": {"slope_at_300_K_meV_per_K": -0.33, "zero_point_shift_meV": -56, "shift_at_300_K_meV": -123, "change_from_0_to_300_K_meV": -67, "band_gap_at_300_K_in_r²SCAN_eV": 1.45, "by_vibrations_at_a_fixed_lattice": {"slope_at_300_K_meV_per_K": -0.35, "zero_point_shift_meV": -63, "shift_at_300_K_meV": -134}, "by_thermal_expansion": {"slope_at_300_K_meV_per_K": 0.02, "zero_point_shift_meV": 7, "shift_at_300_K_meV": 10}, "valence_edge_at_a_fixed_lattice": {"at": "Γ", "slope_at_300_K_meV_per_K": 0.13, "zero_point_shift_meV": 28, "shift_at_300_K_meV": 53}, "conduction_edge_at_a_fixed_lattice": {"at": "Γ", "slope_at_300_K_meV_per_K": -0.22, "zero_point_shift_meV": -35, "shift_at_300_K_meV": -81}, "frohlich_coupling": {"hole": 0.19, "electron": 0.17}, "frohlich_binding_meV": {"hole": 9, "electron": 8}, "frohlich_mass_m_e": {"hole": 0.43, "electron": 0.33}, "mean_electronic_permittivity": 9.8, "mean_static_permittivity": 11.8, "mean_polar_phonon_meV": 46, "mean_phonon_meV": 29, "rms_displacement_along_one_axis_pm": {"P": {"0 K": 4.6, "300 K": 7.8}, "Ga": {"0 K": 4.2, "300 K": 8.4}, "As": {"0 K": 3.9, "300 K": 7.8}}, "volume_change_in_a_learned_potential_percent": {"0 K": 0.46, "300 K": 0.67}}, "measured": ["Measured on GaP0.75As0.25 (alloy, F-43m): band gap 2.12 eV (300 K, indirect, single-crystal epitaxial film, optical measurement)."], "structure": {"cell": {"a": 5.505}, "sites": [["Ga", "4e", 0.2542, 0.2542, 0.2542], ["As", "1a", 0, 0, 0], ["P", "3c", 0, 0.5, 0.5]], "relaxed_in": "r²SCAN", "starting_structure": "an ordered model of a disordered alloy, made by putting other elements into a structure from the Materials Project or the Crystallography Open Database and relaxing it with the learned potential PET-OMat"}, "ground_state": {"method": "r²SCAN", "program": "our DFT code", "energy_above_hull_meV_per_atom": 6, "band_gap_eV": 1.57, "magnetic_order": "none"}, "notes_on_the_results": {"notes": ["A second learned potential, PET-MAD, gives its own expansion, likewise of a structure that it relaxed, which moves the gap by +8 meV at 0 K and +13 meV at 300 K, with a slope of +0.024 meV/K.", "Halving that mesh moves the shifts at 0 and 300 K by 4 and 1 meV, and the slope by 0.02 meV/K.", "In VASP's runs for the vibrations, the gap between the wave vectors of the ground state's edges is 1.58 eV before any shift."]}, "run_times": {"this_property": ["Our DFT code, r²SCAN single point, 7 runs (8 atoms): from 7 s (5×5×5 k-mesh) to 10 s (256 k-points) on 4 vCPUs (AMD EPYC), summing to 63 s.", "Our DFT code, r²SCAN DFPT permittivity and Born charges with their ground state (8 atoms, 5×5×5 k-mesh, 7×7×7 k-mesh for the density and further k-points of its own for the field's response): 62 s on 4 vCPUs (AMD EPYC).", "The learned potential PET-OMAD, relaxation, and quasi-harmonic phonons in supercells (8-atom unit cell): 69 s on 4 vCPUs (AMD EPYC).", "Our DFT code, r²SCAN single point with band energies, 8 runs (8 atoms, 54 k-points): from 7 s to 9 s (both of those: bands at 18 k-points) on 4 vCPUs (AMD EPYC), summing to 62 s.", "The learned potential PET-MAD, relaxation, and quasi-harmonic phonons in supercells (8-atom unit cell): 81 s on 4 vCPUs (AMD EPYC)."]}}